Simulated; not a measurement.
{"formula": "BaAg2", "space_group": "P6/mmm", "property": "orbital make-up of the electronic states", "method": {"name": "r²SCAN, with Löwdin's projections of the states", "program": "our DFT code", "known_error": "In our tests on 61 crystals, our DFT code and VASP agreed within 0.05 eV on a centre and 1 point on a share nine times in ten, but another choice of orbitals often changes a share by 10 to 60% of itself, and typically moves a centre by 0.1 eV, or by 0.3 for an early metal's d and 0.7 for a metal's p."}, "notes": ["Our DFT code projects the states on free atoms' orbitals, made orthogonal by Löwdin's method, and our own script averages over energy, so counts and shares are approximate.", "A shell's centre is the mean energy of the middle 80% of its filled states, over all its element's atoms, and its marks are the means around their 10% and 90% points. Its count includes its share of the bonds, so a formally empty shell has one too.", "Energies are from the Fermi level, and states are counted down to −12 eV, or −17 for Ba 5p. A shell may have gaps between its marks, so its centre is a mean and needn't be a level. Weight in a distant band can pull a mark far out, and the centre too.", "Densities of states are of both spins, and are converged to about 5%, except beside narrow peaks and in dips. Those at the Fermi level are averaged over about 0.1 eV, so beside a steep edge they take in its tail.", "The empty d shell of Ba is projected on for the shares, and not for the counts.", "The d shell of Ba is wide enough to take in part of the neighbours' states, so its weight at the Fermi level can be too high.", "These states are calculated without spin–orbit coupling, which would split Ba 5p."], "caution": "Some of these results are doubtful; see the notes after them.", "values": {"filled_shells": {"Ba 5p": {"electrons_per_atom": 6.0, "centre_eV": -14.28, "lower_mark_eV": -14.4, "upper_mark_eV": -14.2}, "Ag 4d": {"electrons_per_atom": 9.9, "centre_eV": -4.96, "lower_mark_eV": -5.7, "upper_mark_eV": -4.2}}, "states_at_the_fermi_level_per_eV_per_atom": 0.34, "mean_states_per_eV_per_atom_in_ranges_from_the_fermi_level": {"−1.5 to 0 eV": 0.29, "−0.3 to 0 eV": 0.26, "0 to 0.3 eV": 0.55, "0 to 1.5 eV": 0.85}, "shares_at_the_fermi_level_percent": {"Ba 5d": 47, "Ag 4d": 4, "the rest": 49}, "states_at_the_fermi_level_per_eV_per_atom_of_its_element": {"Ba 5d": 0.47, "Ag 4d": 0.019}}, "structure": {"cell": {"a": 4.859, "c": 4.363}, "sites": [["Ba", "1a", 0, 0, 0], ["Ag", "2d", "1/3", "2/3", 0.5]], "relaxed_in": "r²SCAN", "starting_structure": "a calculated one from the Alexandria database"}, "ground_state": {"method": "r²SCAN", "program": "our DFT code", "energy_above_hull_meV_per_atom": 0, "magnetic_order": "none"}, "notes_on_the_results": {"notes": ["Within 1.5 eV of the Fermi level the density of states, per eV and atom and averaged over about 0.1 eV, is highest (1.35) at +1.15 eV. Within 1.5 eV of the Fermi level it is lowest (0.22) at −0.30 eV.", "The rest of the states lies in shells that aren't named, such as most elements' outer s, or in no orbital, as between the atoms. At the Fermi level it is so large that the named shells are a poor description. Most metals' empty p shells aren't projected on, so their neighbours' counts and shares take in part of that weight."]}, "run_times": {"this_property": ["Our DFT code, r²SCAN single point with density of states, 2 runs (3 atoms, 648 k-points, 3,840-point k-mesh for the density of states): 10 s each on 4 vCPUs (AMD EPYC).", "Of these, the runs added for the analysis of the shells (methods run: r²SCAN) used 40 vCPU-seconds.", "Of these, the runs added for the analysis of the Fermi level (methods run: r²SCAN) used 40 vCPU-seconds.", "A calculation may also rest on runs that weren't added for it."]}}